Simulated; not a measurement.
{"formula": "GeVO2", "space_group": "C2/m", "property": "relaxed structure and formation energy", "method": {"name": "r²SCAN+U (U = 1 eV on V)", "program": "dft", "known_error": "On oxides and halides with a U in our tests, it missed measured formation enthalpies by 0.03 eV per atom and volumes by 1% on average. Its competing phases and elements may have used any of our builds. Put on one zero, their energies agreed within 0.13 meV per atom in nine of ten, but about one magnetic run in fifty ended in another state."}, "notes": ["A learned potential took the relaxation's first steps, and DFT finished it. No distortion of lower symmetry was looked for, except any that an order of spins or orbitals brings, so the crystal may be unstable against one.", "The hull is built from a list of measured and predicted phases of these elements, in the same method. Most of those were relaxed by a learned potential and then loosely by DFT, which in a few left the potential's cell as it was.", "The energies of the metals with a U, and of O₂, F₂ and Cl₂, each have a shift that is fitted to measured formation enthalpies.", "The states at the Fermi level are averaged over about 0.1 eV.", "The formation energy is relative to diamond Ge, V's fitted energy and O₂'s fitted energy.", "r²SCAN+U can choose the wrong magnetic order, or give one to a crystal that really has none.", "With a U, an order of the d orbitals can distort a crystal far more than it really does."], "caution": "Some of these results are doubtful; see the notes after them.", "values": {"formation_energy_eV_per_atom": -1.752, "energy_above_hull_meV_per_atom": 180, "band_gap_eV": 0.0, "states_at_fermi_level_per_eV_per_atom": 0.13, "unenhanced_sommerfeld_coefficient_mJ_per_K2_per_mol_of_atoms": 0.31, "density_g_per_cm3": 5.33, "volume_Å3_per_atom": 12.11, "magnetic_order": "antiferromagnetic", "kind_of_order_is_decided_in_this_method": true, "net_moment_μB_per_formula_unit": 0.0, "dimensions_of_bonding": 3, "is_polar": false, "nearest_neighbours_Å": {"V–O": 1.99, "Ge–O": 2.12}, "neighbours": {"Ge": "2 O at 2.12 Å (180° apart)", "V": "6 O (4 at 1.99 and 2 at 2.06 Å) [VO₆ octahedron, angles 85 to 95°]", "O": "3 V (2 at 1.99 and 1 at 2.06 Å) and 1 Ge at 2.12 Å"}, "shortest_distances_of_other_pairs_Å": {"Ge–Ge": 2.94, "V–V": 2.94, "Ge–V": 3.59}, "lowest_mixture_of_other_formulas": [{"formula": "V2O3", "space_group": "C2/c", "share_of_atoms": 0.625, "formation_energy_eV_per_atom": -2.517, "structure_is_from": "the Materials Project"}, {"formula": "GeO2", "space_group": "P4_2/mnm", "share_of_atoms": 0.188, "formation_energy_eV_per_atom": -1.917, "structure_is_from": "the Materials Project"}, {"formula": "Ge", "share_of_atoms": 0.188}], "energy_above_that_mixture_meV_per_atom": 180}, "structure": {"cell": {"a": 5.191, "b": 2.938, "c": 6.555, "beta": 104.27}, "sites": [["Ge", "2a", 0, 0, 0], ["V", "2d", 0, 0.5, 0.5], ["O", "4i", 0.108, 0, 0.333]], "relaxed_in": "r²SCAN+U (U = 1 eV on V)", "before_relaxation": {"source": "a calculated one from the Alexandria database", "space_group": "R-3m", "cell": {"a": 3.025, "c": 19.37}, "sites": [["Ge", "3a", 0, 0, 0], ["V", "3b", 0, 0, 0.5], ["O", "6c", 0, 0, 0.1115]]}}, "notes_on_the_results": {"notes": ["The crystal's relaxation began in space group R-3m with 4 atoms in the primitive cell, and didn't keep that symmetry.", "Through its 6 O, V shares edges with 6 V. That count leaves out Ge.", "No other structure of this formula was found to lie lower.", "Against the structure on which the magnetic orders were first compared, the lowest one's relaxation strains the crystal by up to 1.4%.", "Occupations of the d shells' natural orbitals, out of 1 for each spin, with U = 1 eV on V: V, majority 0.97, 0.95, 0.28, 0.23, 0.16 and minority 0.24, 0.21, 0.10, 0.09, 0.08.", "The electrons with a U may settle in several states, and this is the lowest that a search found in this cell. The orbitals with a U have less symmetry than the starting structure, and the atoms were free to follow.", "Its electrons could fill whole bands, but these overlap the next by at least 1.69 eV.", "The crystal comes out as a metal with its U, which suits insulators: a U favours moments, and an order of charges or orbitals that would open a gap can be missed."]}, "run_times": {"relaxation_and_ground_state": ["The learned potential PET-OMat, first guess at the structure, which DFT may not use (4 atoms): 8 s on 4 vCPUs (AMD EPYC).", "r²SCAN+U single point, 16 runs: from 4 s (4 atoms, 256 k-points, spin-polarised) to 75 s (16 atoms, 400 k-points, spin-polarised, light settings) on 4 vCPUs, summing to 4.1 min.", "r²SCAN+U single point, 8 runs (spin-polarised): from 6 s (8 atoms, 392 k-points, light settings) to 46 s (8 atoms, 3,136 k-points) on 16 vCPUs (AMD EPYC), summing to 2.1 min.", "r²SCAN+U search for the lowest filling of the orbitals, 3 runs (spin-polarised, light settings): from 8 s (8 atoms, 30 k-points) to 21 s (4 atoms, 50 k-points) on 4 vCPUs (Intel Xeon), summing to 39 s.", "r²SCAN+U relaxation, 2 runs (4 atoms, spin-polarised, 5 steps): 9 s (800 k-points) and 49 s (5,324 k-points) on 4 vCPUs.", "r²SCAN+U relaxation, 3 runs (spin-polarised): from 18 s (8 atoms, 360 k-points, 8 steps) to 24 s (8 atoms, 450 k-points, 8 steps) on 16 vCPUs (AMD EPYC), summing to 60 s.", "r²SCAN+U single point with band energies (8 atoms, 3,136 k-points, bands at 626 k-points, spin-polarised): 23 s on 16 vCPUs (AMD EPYC).", "Together these used 80 vCPU-minutes."]}}